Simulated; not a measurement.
{"formula": "LaRu2", "space_group": "Fd-3m", "property": "relaxed structure and ground state", "method": {"name": "revPBE+D3", "program": "dft", "in_general": "The crystal is relaxed with density functional theory in a plane-wave PAW code, using revPBE+D3, with spin. That is revPBE, a GGA functional, with the D3(BJ) correction for dispersion forces. DFT starts from a learned potential's guess (PET-MAD or PET-OMat) where that lies near the starting structure, and from the starting structure too where the guess goes far. A few collinear magnetic orders are tried wherever a moment survives, and the relaxation keeps the starting symmetry unless such an order lowers it. All this is at 0 K, for perfectly ordered crystals, without zero-point energy, spin–orbit coupling or a Hubbard U."}, "structure": {"origin_choice": 2, "cell": {"a": 7.595}, "sites": [["La", "8a", 0.125, 0.125, 0.125], ["Ru", "16d", 0.5, 0.5, 0.5]], "relaxed_in": "revPBE+D3", "starting_structure": "a measured one from the Crystallography Open Database", "before_relaxation": {"space_group": "Fd-3m", "origin_choice": 2, "cell": {"a": 7.71}, "sites": [["La", "8a", 0.125, 0.125, 0.125], ["Ru", "16d", 0.5, 0.5, 0.5]]}}, "values": {"volume_Å3_per_atom": 18.25, "density_g_per_cm3": 10.34, "formation_energy_eV_per_atom": -0.07, "band_gap_eV": 0.0, "magnetic_order": "none"}, "measured": ["Measured at an unlisted temperature: a = 7.710 Å (Dewees et al., Journal of the Less-Common Metals 86, L9, 1982; COD 1523459). The relaxed volume is 4.4% smaller."], "notes_on_the_results": {"notes": ["Relaxed LaRu₂: space group Fd-3m, 6 atoms in the primitive cell, 18.25 Å³ per atom, 10.34 g/cm³", "Neighbours: La has 12 Ru at 3.15 Å and 4 La at 3.29 Å. Ru has 6 Ru at 2.69 Å and 6 La at 3.15 Å [icosahedron].", "Formation energy: −0.070 eV per atom, from double hcp La (space group P6_3/mmc) and hcp Ru (space group P6_3/mmc).", "Magnetism: no moments. No lower state came from starting with parallel or opposed spins.", "Band gap (revPBE+D3): none, so it is a metal. The density of states at the Fermi level, averaged over about 0.1 eV, is 1.23 per eV per atom."]}, "run_times": {"this_calculation": ["revPBE+D3 single point, 17 runs: from 3 s (6 atoms, 7×7×7 k-mesh, light settings) to 13 s (12 atoms, 256 k-points, spin-polarised, light settings) on 4 vCPUs, summing to 1.9 min.", "revPBE+D3 relaxation (6 atoms, 7×7×7 k-mesh, 5 steps): 5 s on 4 vCPUs (AMD EPYC).", "revPBE+D3 single point with band energies (6 atoms, 432 k-points, bands at 72 k-points): 4 s on 4 vCPUs (AMD EPYC).", "s-dftd3, D3 dispersion energies at several volumes (6 atoms): 1 s on 4 vCPUs (AMD EPYC).", "Together these used 8.2 vCPU-minutes."]}}